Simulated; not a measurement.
{"formula": "GaAlN2", "space_group": "Pmc2_1", "property": "point defect", "of": {"defect": "interstitial N"}, "method": {"name": "r²SCAN supercell at one k-point, searched from several starting structures in PBEsol, relaxed in VASP, given its energies by single points in our DFT code, corrected for its size, and set against HSE06's band edges", "program": "VASP 6.6.1 for the supercells' structures, with our DFT code for their energies, our DFT code for the band edges and the permittivity, and pydefect 0.10.1 for the correction", "known_error": "This sort of defect wasn't checked systematically, but donors' levels deeper than 0.1 eV were 0.4 eV from measured ones on average, and anion vacancies' 0.6 eV; formation energies were 0.5 eV off for Schottky and Frenkel pairs, nearly all in halides, and a like calculation of neutral oxygen vacancies was 0.8 eV off. All those tests but the oxygen vacancies' had VASP's energies for the supercells, and not our DFT code's. The cells weren't relaxed again in our DFT code, which would usually change the energies only slightly. A capture's relaxation and emission peak are more sensitive to that."}, "notes": ["Charges from +3 to −3 were calculated, in a supercell of 64 atoms whose images lie 9.8 Å apart. There, at one mean-value k-point, away from Γ, VASP relaxed 24 defect structures with PBEsol, and then, with r²SCAN, the best at each charge that the defect held. A relaxation stops, often at its first step in the second functional, once it is predicted to gain under 4 meV more in the first or 8 meV in the second, and that gain is counted. One that runs out of steps may have up to 50 meV left. The size correction (after Kumagai and Oba) uses a static permittivity of 8.6 to 9.7 by axis.", "N₂ is taken as no richer than at 1000 K and 1 bar, and all else is at 0 K.", "The remaining notes are on the crystal's structure and ground state.", "The gap in r²SCAN is typically 20 to 30% too narrow, by our tests."], "caution": "Some of these results are doubtful; see the notes after them.", "structure": {"cell": {"a": 3.145, "b": 5.438, "c": 5.093}, "sites": [["Ga", "2a", 0, 0.1683, 0], ["Al", "2b", 0.5, 0.3342, 0.4995], ["N", "2a", 0, 0.1734, 0.385], ["N", "2b", 0.5, 0.3404, 0.8712]], "relaxed_in": "r²SCAN", "starting_structure": "an ordered model of a disordered alloy, made by putting other elements into a structure from the Materials Project or the Crystallography Open Database and relaxing it with the learned potential PET-OMat"}, "values": {"host_band_gap_eV": 4.38, "stable_charges": [3, 2, 1, 0, -1], "further_charges_may_be_stable": true, "transition_levels": [{"charges": "+3/+2", "above_valence_band_eV": 0.29, "below_conduction_band_eV": 4.09}, {"charges": "+2/+1", "above_valence_band_eV": 0.5, "below_conduction_band_eV": 3.88}, {"charges": "+1/0", "above_valence_band_eV": 2.33, "below_conduction_band_eV": 2.04}, {"charges": "0/-1", "above_valence_band_eV": 2.87, "below_conduction_band_eV": 1.51}], "formation_energy_with_fermi_level_at_valence_band_top_eV": {"+3": 2.69, "+2": 2.98, "+1": 3.47, "0": 5.81, "-1": 8.68}, "formation_energy_with_fermi_level_in_mid_gap_eV": 5.66, "growth_for_these_energies": {"favours_the_defect": "most", "chemical_potentials_from_elements_at_0_K_eV": {"N": -1.03}, "in_equilibrium_with": ["N₂ gas at 1000 K and 1 bar"]}, "opposite_growth": {"chemical_potentials_from_elements_at_0_K_eV": {"N": -1.31}, "in_equilibrium_with": ["elemental Ga", "solid AlN from the Materials Project"], "adds_to_formation_energy_eV": 0.28}, "unpaired_electrons": {"+3": 0, "+2": 1, "+1": 2, "0": 1, "-1": 0}, "capture_of_a_carrier": {"charge_before": 0, "captures": "hole", "zero_phonon_line_eV": 2.34, "relaxation_energy_eV": 1.45, "mean_phonon_energy_meV": 68, "huang_rhys_factor": 21.2, "classical_barrier_to_nonradiative_capture_eV": 0.14, "emission_peak_if_radiative_eV": 0.89, "emission_width_at_300_K_eV": 0.79}}, "ground_state": {"method": "r²SCAN", "program": "our DFT code", "energy_above_hull_meV_per_atom": 3, "magnetic_order": "none"}, "notes_on_the_results": {"notes": ["Aligned by the mean electrostatic potential, HSE06's valence-band top lies 0.62 eV below r²SCAN's, and its conduction-band bottom 0.20 eV above r²SCAN's, whose gap is 3.57 eV with the supercell's settings. Unless it is said below, a deep level stays put while those edges move, so its depth changes by that edge's shift.", "The formation energies and levels are from single points in our DFT code with r²SCAN, at the same k-point, on the structures that VASP relaxed: the perfect cell's and the defect's at charges of +3, +2, +1, 0, −1, −2 and −3. The elements' energies are our DFT code's too, as the chemical potentials are. The structures, the spins, the orbitals that decide which states count and the relaxation that follows a capture are VASP's. So are r²SCAN's own gap and band edges above.", "At a charge of −1, it has 1 N at 1.53 Å and 1 Ga at 1.82 Å, and one N atom has moved 0.8 Å away from it. At a charge of 0, with one unpaired electron and 79% of the atoms' spin on two N, it has 1 N at 1.39 Å. At a charge of +1, with two unpaired electrons and 77% of the atoms' spin on two N, it has 1 N at 1.28 Å. At a charge of +2, with one unpaired electron and 82% of the atoms' spin on two N, it has 1 N at 1.19 Å. At a charge of +3, it has 1 N at 1.13 Å, and one Al atom has moved 0.8 Å away from it.", "These energies put the crystal 3 meV per atom above its competing phases of other formulas, which is within the functional's error, so it is taken as level with them, which narrows the chemical potentials' range or fixes them. From its element at 0 K, whatever else that would form, it costs 1.03 eV less.", "At a charge of 0 the defect can capture a hole from the valence-band top, which frees 2.34 eV. The atoms then move, by 3.9 amu^½ Å in mass-weighted distance, and give 1.45 eV to phonons, so the emission peaks at 0.89 eV. Of that relaxation, 0.20 eV is the correction for the cell's size, mostly for the ions' polarisation beyond it. The motion and its forces are only those within the cell. By the forces that set off that motion, the phonons' mean energy is 68 meV, and so the Huang–Rhys factor is 21. That makes the band 0.74 eV wide at half its height in the cold, and 0.79 eV at 300 K. The two states' parabolas cross 0.14 eV up, which is the classical barrier to capture without light. Any error in HSE06's gap passes into these energies. Stiff modes rule the phonons' mean energy, so the Huang–Rhys factor is a lower bound. In our tests in GaN, this method's emission peaks were 0.15 to 0.9 eV too low.", "That near the valence-band top, and at so high a charge, (+3/+2) may not lie in the gap at all, given the error of the correction for the cell's size. The search stops at a charge of +3, though the defect has more electrons to lose. So a level may be missing, and the formation energy too high where the Fermi level is low.", "With the Fermi level at the valence-band top, the formation energy is 14.35 eV at a charge of −2 and 18.50 eV at −3. By these runs those charges are never stable, and in a larger cell the defect may not keep them.", "The size correction reaches 2.3 eV, so the energy at a charge of +3 is less sure. The level (+3/+2) lies inside r²SCAN's own valence band, and would leave the gap if it moved with that edge to HSE06's. The level (+2/+1) lies inside r²SCAN's own valence band, and would leave the gap if it moved with that edge to HSE06's. The charge +2 is stable by only 0.10 eV, which is within this method's error, so it may not be stable at all. Each charge's spin was chosen in PBEsol, at a k-point that splits degenerate levels, so a higher one may be the true one. Only its likeliest places were calculated, so a lower one may have been missed. Only the nearest neighbours are listed, so longer bonds may be left out. HSE06 often makes so wide a gap too narrow, by a few tenths of an eV or, in the widest, by over 2 eV, so levels may lie further from one edge or both than is given, and one just inside the true gap may be missed. The edges' error also passes into the formation energies of charged states, and of those with a shallow or localised carrier."]}, "run_times": {"this_property": ["Our DFT code, r²SCAN single point, 9 runs: from 5 s (8 atoms, 108 k-points) to 23 s (65 atoms, 1 k-point, spin-polarised, charged cell) on 4 vCPUs, summing to 2.2 min.", "Our DFT code, HSE06 single point (8 atoms, 72 k-points): 9 s on 16 vCPUs (AMD EPYC).", "Our DFT code, r²SCAN single point with band energies (8 atoms, 250 k-points, bands at 4 k-points): 7 s on 4 vCPUs (AMD EPYC).", "Our DFT code, r²SCAN DFPT Γ-point phonons, permittivity and Born charges with their ground state (8 atoms, 108 k-points, further k-points of its own for the field's response): 10 s on 16 vCPUs (AMD EPYC).", "pydefect, finite-size charge corrections, 30 runs: 2 to 4 s each on 4 vCPUs (AMD EPYC), summing to 68 s.", "Its runs, timed or not, include those on the perfect crystal, and any on an element, but not those behind its hull of competing phases."]}}